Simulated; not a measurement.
{"subject": "A step of wet etching: the Si–H bond of SiH(SiH₃)₂–H, attacked in water by water, with no further water molecules", "context": "The cluster is a free molecule that stands for one site of silicon, with no lattice to hold it. The etchant is met in rinses and every aqueous bath. Clusters and etchants are crossed systematically, so this needn't be a workable etch, and one step's rate isn't a film's etch rate.", "cluster_smiles": "[SiH3][SiH:1]([SiH3])[H:2]", "etchant_smiles": "[OH2:3]", "numbered_atoms": "1 is the centre, 2 leaves it, and 3 or an atom like it attacks. Protons on N, O, S and halogens are free to move, so the names are of the starting forms.", "total_charge": 0, "method": {"search": "A learned potential (OrbMol-v2), with a correction for the solvent that we fitted to DFT, searched at random for the complexes, intermediates and saddles, with protons passing directly or by way of the other molecules. It kept only paths on which the named etchant breaks the named bond, though a water may bind the centre too, and which leave the cluster's other bonds whole. So an attack by another of the molecules, on another bond or on a capping group may be faster. Most of that search ran on a quicker network that we taught to copy the potential, which then refined the lowest. All structures are closed shells, so no path by way of radicals, or of the solid's own electrons and holes, was searched.", "structures_and_vibrations": "B3LYP-D4 in PySCF, in a C-PCM continuum of water with SMD's radii (but at least 2 Å for metals), then converged the lowest candidates, followed each saddle downhill to both its ends by relaxations in short steps, and gave the vibrations, by differences of its forces. Its basis is def2-SVP on H to F, and def2-TZVP on heavier atoms without the main groups' f functions, with diffuse functions on N, chalcogens and halogens. Every structure, vibration and energy here is from DFT or beyond. ", "energies": "Final energies are single points by PySCF, in the def2-TZVPD basis with density fitting, in SMD's continuum of water at 25 °C, with SMD18's radii for Br and I and at least 2 Å for each metal. Elements past Kr have def2's scalar-relativistic core potentials, and there is no other relativity, no spin–orbit coupling and no counterpoise correction. The second continuum is C-PCM, with 1.2 times the van der Waals radii (1.32 Å for H, and at least 2.4 Å for metals) and no surface tensions. The values in a vacuum are on the same structures. There most ions with two or more negative charges don't bind their last electrons, which only the basis holds in. CCSD(T) is a composite estimate of its basis limit in a vacuum, with ωB97M-V's solvation energy added: Hartree–Fock in quadruple zeta, MP2's correlation extrapolated from triple and quadruple zeta (both by PySCF), and Psi4's DLPNO-CCSD(T) less its local MP2 in triple zeta, with its normal cut-offs, but for a tight one on pairs and looser ones on triples. The bases are jun-cc-pV(n+d)Z for H, B to F and Al to Cl, cc-pwCVnZ for the d block, and aug-cc-pwCVnZ less its highest diffuse shell for the heavier p block, with core potentials from Cu on. The d block's outer cores and the heavier p block's d shells are correlated, and other cores are frozen. On 14 small reactions of ours, the local approximation was 0.014 eV (0.6% of their mean size) from canonical CCSD(T) on average, and at most 0.04 eV (3%), and bound every complex a little too weakly.", "charges_and_bond_orders": "Charges, Wiberg's bond orders (both in intrinsic atomic orbitals) and frontier levels are ωB97M-V's in SMD. Atoms are numbered by their lines in that point's own structure, and angles are in degrees.", "free_energies": "A free energy adds to each method's energy the zero-point and thermal terms of a rigid rotor and harmonic oscillator, with Grimme's free-rotor entropy for soft modes, at 1 mol/L. Each state is the lowest arrangement that was found for it, with no symmetry number or entropy of conformers, so values are for one bond. Changes of conformer and of hydrogen bonds, the moves of protons away from an intermediate's centre or within the reactants' and products' complexes, and a metal's uptake of water are all taken to be fast.", "barriers_and_rates": "The barrier is the largest rise in free energy along the path, from the separate reactants, their complex, or any intermediate that is reached before that rise's top. B3LYP-D4, with estimated thermal terms, judges which minima off the path are so reached. But where such a minimum seemed deep enough to raise the barrier, and its way in lay within about 30 kJ/mol of that top, ωB97M-V at 25 °C settles it for all methods. Every method's barrier is along the path that is lowest by ωB97M-V, which needn't be its own lowest. Rates are Eyring's, with no tunnelling or recrossing. The continuum is that of pure water at 25 °C at every temperature, which is a rough stand-in for a hot or concentrated bath, and its own entropy is counted in the energy. Bringing molecules together costs a gas's entropy here, so a barrier from the separate reactants probably grows too fast with temperature, by roughly 15 kJ/mol in 100 K, and these rates give no reliable activation energy."}, "known_errors": "These calculations missed their check against measurements, in every method. On 31 measured rates of molecules in water, ωB97M-V's barriers are 13 kJ/mol (17%) off on average, which is over a hundredfold in rate. It orders 49 of 53 clearly different pairs of molecules' rates rightly, but its differences are about as far off as the measured ones are large. Against 19 etch rates of Si, Ge and their compounds, each taken as one site's barrier, it's 27 kJ/mol (30%) off, and orders only 16 of 21 clear pairs rightly, so it doesn't predict selectivities. Its 22 activation energies are 30 kJ/mol (51%) too low on average. No molecule tested an oxidation, fluoride's attack on Si, or any bond of Si or Ge but Si–O, and nothing tested HfO₂, ZrO₂, a low-k film or any III–V compound but AlN. For Si–Si and Si–H bonds, ωB97M-V's barriers are 4 kJ/mol (5%) off on average against five etch rates of silicon, in baths with no oxidant. In our own tests, three new searches in place of the one, with an earlier and less thorough way of following them up, moved 102 barriers by 4 kJ/mol (6%) on average, 13 of them by over 10, and by at most 26. Converging and vibrating the structures again in a triple-zeta basis on every atom moved 21 smaller cases' barriers by 1.2 kJ/mol (1.4%) on average, and by at most 4. The forces leave out the grid's response. Adding it, on a finer grid, moved 34 structures' free energies by 0.3 kJ/mol on average (0.4% of a typical barrier), and by at most 3.", "separate_reactants": {"about": "The zero of every level is the cluster alone at 1 mol/L, and the etchant together with its waters at 55.3 mol/L, each in the continuum.", "cluster": {"centre": "Si2", "centre's_charge": 0.2, "centre's_neighbours": [{"atoms": "Si2–H7", "group": "H, which leaves", "length_ang": 1.489, "bond_order": 0.96, "charge": -0.11}, {"atoms": "Si2–Si1", "group": "SiH₃", "length_ang": 2.347, "bond_order": 1.01, "charge": 0.4, "angle_from_the_leaving_atom": 110}, {"atoms": "Si2–Si3", "group": "SiH₃", "length_ang": 2.348, "bond_order": 1.01, "charge": 0.4, "angle_from_the_leaving_atom": 110}, {"atoms": "Si2–H8", "group": "H", "length_ang": 1.489, "bond_order": 0.96, "charge": -0.11, "angle_from_the_leaving_atom": 108}], "highest_filled_eV": -9.796, "lowest_empty_eV": 1.121}, "etchant_with_its_waters": {"molecules": "H₂O", "highest_filled_eV": -11.678}}, "mechanism": "direct: no adduct of the new group was found to lie on the path", "lowest_path_found": [{"point": "the reactants' complex", "molecules": "Si₃H₈ + H₂O", "free_energy_at_25_C_kJ_per_mol": {"ωB97M-V": 10.6, "PBE0-D3(BJ)": 9.2, "r²SCAN-D4": 10.7, "LC-ωPBE-D3(BJ)": 10.4, "CCSD(T)": 11.1, "ωB97M-V in C-PCM": 14.9}, "energy_without_thermal_terms_by_ωB97M-V_kJ_per_mol": -8.7, "centre": "Si2", "centre's_charge": 0.2, "centre's_neighbours": [{"atoms": "Si2–H4", "group": "H, which leaves", "length_ang": 1.489, "bond_order": 0.96, "charge": -0.11}, {"atoms": "Si2–Si1", "group": "SiH₃", "length_ang": 2.348, "bond_order": 1.01, "charge": 0.4, "angle_from_the_leaving_atom": 109}, {"atoms": "Si2–Si3", "group": "SiH₃", "length_ang": 2.348, "bond_order": 1.01, "charge": 0.4, "angle_from_the_leaving_atom": 109}, {"atoms": "Si2–H9", "group": "H", "length_ang": 1.488, "bond_order": 0.96, "charge": -0.11, "angle_from_the_leaving_atom": 108}], "imaginary_modes_counted_as_real_per_cm": ["21i"]}, {"point": "saddle 1", "what": "Between the two ends of its descents, Si2–O5 forms, Si2–H4 breaks and H13 moves from O5 to H4.", "unstable_mode_per_cm": "1283i", "that_mode_mostly_changes": ["H4–H13", "O5–H13"], "free_energy_at_25_C_kJ_per_mol": {"ωB97M-V": 179.6, "PBE0-D3(BJ)": 172.9, "r²SCAN-D4": 167.6, "LC-ωPBE-D3(BJ)": 184.0, "CCSD(T)": 192.8, "ωB97M-V in C-PCM": 177.8}, "energy_without_thermal_terms_by_ωB97M-V_kJ_per_mol": 158.9, "centre": "Si2", "centre's_charge": 0.49, "centre's_neighbours": [{"atoms": "Si2–H4", "group": "H, which leaves", "length_ang": 1.932, "bond_order": 0.33, "charge": -0.35}, {"atoms": "Si2–Si1", "group": "SiH₃", "length_ang": 2.334, "bond_order": 0.99, "charge": 0.41, "angle_from_the_leaving_atom": 84}, {"atoms": "Si2–Si3", "group": "SiH₃", "length_ang": 2.335, "bond_order": 0.98, "charge": 0.39, "angle_from_the_leaving_atom": 82}, {"atoms": "Si2–O5", "group": "OH₂", "length_ang": 1.837, "bond_order": 0.48, "charge": -0.73, "hydrogen_bonds_accepted": 0, "angle_from_the_leaving_atom": 68}, {"atoms": "Si2–H9", "group": "H", "length_ang": 1.507, "bond_order": 0.84, "charge": -0.18, "angle_from_the_leaving_atom": 159}], "other_changing_bonds": [{"atoms": "H4–H13", "length_ang": 1.198, "bond_order": 0.27}, {"atoms": "O5–H13", "length_ang": 1.11, "bond_order": 0.52}]}, {"point": "the products' complex", "molecules": "Si₃H₈O + H₂", "free_energy_at_25_C_kJ_per_mol": {"ωB97M-V": -29.2, "PBE0-D3(BJ)": -23.8, "r²SCAN-D4": -32.7, "LC-ωPBE-D3(BJ)": -25.1, "CCSD(T)": -27.2, "ωB97M-V in C-PCM": -32.6}, "energy_without_thermal_terms_by_ωB97M-V_kJ_per_mol": -35.0, "centre": "Si2", "centre's_charge": 0.7, "centre's_neighbours": [{"atoms": "Si2–H4", "group": "H₂, which leaves", "length_ang": 3.798, "bond_order": 0, "charge": 0.01}, {"atoms": "Si2–Si1", "group": "SiH₃", "length_ang": 2.355, "bond_order": 0.96, "charge": 0.35}, {"atoms": "Si2–Si3", "group": "SiH₃", "length_ang": 2.356, "bond_order": 0.96, "charge": 0.35}, {"atoms": "Si2–O5", "group": "OH", "length_ang": 1.675, "bond_order": 0.74, "charge": -0.9, "hydrogen_bonds_accepted": 0}, {"atoms": "Si2–H9", "group": "H", "length_ang": 1.486, "bond_order": 0.93, "charge": -0.14}], "imaginary_modes_counted_as_real_per_cm": ["40i"]}], "barrier": {"at_25_C_kJ_per_mol": {"ωB97M-V": 179.6, "PBE0-D3(BJ)": 172.9, "r²SCAN-D4": 167.6, "LC-ωPBE-D3(BJ)": 184.0, "CCSD(T)": 192.8, "ωB97M-V in C-PCM": 177.8}, "range_over_the_methods_kJ_per_mol": 25.2, "that_range_as_percent_of_ωB97M-V's_barrier": 14, "by_ωB97M-V_it_runs": "from the separate reactants to saddle 1", "its_parts_by_ωB97M-V_kJ_per_mol": {"energy_in_a_vacuum": 155.7, "the_continuum": 3.1, "zero_point_energy": -4.0, "thermal_enthalpy": -3.3, "minus_T_times_entropy": 28.0}, "the_same_rise_by_the_structures'_B3LYP-D4_kJ_per_mol": 193.4}, "rates": [{"celsius": 25, "barrier_by_ωB97M-V_kJ_per_mol": 179.6, "log10_of_the_rate_per_second_in_pure_water": {"ωB97M-V": -18.7, "PBE0-D3(BJ)": -17.5, "r²SCAN-D4": -16.6, "LC-ωPBE-D3(BJ)": -19.4, "CCSD(T)": -21.0, "ωB97M-V in C-PCM": -18.4}}, {"celsius": 80, "barrier_by_ωB97M-V_kJ_per_mol": 184.7, "log10_of_the_rate_per_second_in_pure_water": {"ωB97M-V": -14.5, "PBE0-D3(BJ)": -13.5, "r²SCAN-D4": -12.7, "LC-ωPBE-D3(BJ)": -15.1, "CCSD(T)": -16.4, "ωB97M-V in C-PCM": -14.2}}, {"celsius": 160, "barrier_by_ωB97M-V_kJ_per_mol": 192.0, "log10_of_the_rate_per_second_in_pure_water": {"ωB97M-V": -10.2, "PBE0-D3(BJ)": -9.4, "r²SCAN-D4": -8.8, "LC-ωPBE-D3(BJ)": -10.7, "CCSD(T)": -11.8, "ωB97M-V in C-PCM": -10.0}}], "net_reaction": {"about": "That bond's reaction with the neutral reagent, between separate molecules in the continuum with no explicit water, each at 1 mol/L but for water, which is pure. Against eight measured equilibria, ωB97M-V's net reactions are 28 kJ/mol (109%) too favourable for the four in which HF replaces a borate's OH, and 6 (47%) off on average for the rest.", "smiles": "O + [SiH3][SiH2][SiH3] >> O[SiH]([SiH3])[SiH3] + [H][H]", "free_energy_at_25_C_kJ_per_mol": {"ωB97M-V": -41.3, "PBE0-D3(BJ)": -34.7, "r²SCAN-D4": -45.9, "LC-ωPBE-D3(BJ)": -37.4, "CCSD(T)": -39.3, "ωB97M-V in C-PCM": -48.6}, "energy_without_thermal_terms_by_ωB97M-V_kJ_per_mol": -28.4}, "starts_in_the_search": 17121, "series": ["Si–H, with H or SiH₃ on the centre, in which what changes is the number of SiH₃ groups on the centre", "MH–H with two M′H₃ groups, in which what changes is the elements M and M′", "SiH(SiH₃)₂–H with each etchant"], "structures_ang": {"the separate cluster": ["Si 0.111 -1.782 0.814", "Si -0.860 0.305 0.353", "Si 0.521 1.559 -1.073", "H 0.327 -2.533 -0.451", "H 1.427 -1.596 1.481", "H -0.759 -2.597 1.703", "H -2.189 0.105 -0.289", "H -1.071 1.049 1.626", "H -0.070 2.893 -1.359", "H 0.709 0.839 -2.360", "H 1.854 1.757 -0.445"], "the reactants' complex": ["Si 1.565 0.639 -1.208", "Si 0.595 0.813 0.923", "Si -1.747 0.755 0.780", "H 1.017 2.096 1.551", "O -0.185 -2.983 -0.138", "H 3.049 0.686 -1.132", "H 1.100 1.756 -2.073", "H 1.167 -0.644 -1.847", "H 1.076 -0.300 1.786", "H -2.235 1.872 -0.072", "H -2.372 0.877 2.124", "H -2.191 -0.529 0.171", "H 0.191 -2.498 -0.889", "H -1.031 -2.539 0.027"], "saddle 1": ["Si 0.557 -0.609 2.026", "Si 0.479 -0.200 -0.270", "Si -1.627 -0.417 -1.253", "H -0.229 1.521 0.249", "O 1.552 1.180 -0.836", "H 0.844 -2.034 2.351", "H 1.623 0.225 2.645", "H -0.746 -0.231 2.634", "H 1.380 -1.214 -0.928", "H -1.893 -1.781 -1.790", "H -2.676 -0.087 -0.252", "H -1.740 0.545 -2.384", "H 0.736 1.797 -0.405", "H 1.739 1.304 -1.788"], "the products' complex": ["Si -0.169 -0.044 -2.101", "Si -0.557 -0.925 0.049", "Si 1.405 -0.787 1.344", "H -0.683 2.656 1.307", "O -1.849 -0.166 0.798", "H -1.384 -0.141 -2.954", "H 0.224 1.388 -2.009", "H 0.936 -0.793 -2.759", "H -0.979 -2.346 -0.066", "H 2.498 -1.550 0.682", "H 1.836 0.630 1.480", "H 1.195 -1.346 2.707", "H -0.716 2.638 0.546", "H -1.758 0.784 0.975"]}, "run_times": ["search by a learned potential (OrbMol-v2) plus a model of solvation, 3 runs (11 to 14 atoms): 17 to 650 s each on 16 vCPUs (AMD EPYC).", "convergence of saddles, with the descents to their ends, by B3LYP-D4 in C-PCM water, in PySCF (14 atoms): 209 s on 4 vCPUs (AMD EPYC).", "relaxation of the lowest candidates by B3LYP-D4 in C-PCM water, in PySCF, 6 runs (2 to 14 atoms): 12 to 170 s each on 4 vCPUs (AMD EPYC).", "vibrations by B3LYP-D4 in C-PCM water, in PySCF, 7 runs (2 to 14 atoms): 4 to 234 s each on 4 vCPUs (AMD EPYC).", "search by a learned potential (OrbMol-v2) plus a model of solvation, 2 runs (2 to 3 atoms): 10 to 13 s each on 4 vCPUs (AMD EPYC).", "def2-TZVPD single points in PySCF, in four functionals in SMD water, and in ωB97M-V also in C-PCM and a vacuum, 7 runs (2 to 14 atoms): 5 to 118 s each on 4 vCPUs (AMD EPYC)."]}